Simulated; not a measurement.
{"series": "Ions by the loss of X from ReX, in the gas", "what_changes": "the ligand X", "about": "These values are gathered from the members' own records, and the series may have further members that aren't given here. A pair of members is compared in the methods that have both. The methods disagree on it if two put it in opposite orders, each by more than any stated margin, and it's otherwise too close to tell if one is within that margin. Signs are counted likewise. A percentage is null where the mean size is within the margin. Agreement between methods doesn't show that they're right.", "quantities": [{"quantity": "the threshold at 0 K of dissociative attachment, with the electron on what is lost, in eV", "methods_and_checks": ["A threshold is the least energy that an electron has to bring for the parts at rest, with no barrier or resonance calculated, and a negative one means that the step gives out energy. Single points in PySCF, in a triple-zeta basis with diffuse functions (quadruple zeta for CCSD(T)), on ωB97X-D3(BJ) structures, with a shared spin–orbit shift and, unless the value is vertical, zero-point energy. A member may never have been made. Each ion has the lowest form that any start reached. Other isomers weren't searched for, and may lie lower. Thresholds of attachment aren't checked against measurements."], "members": [{"member": "e⁻ + ReH → Re + H⁻ (X = H)", "ωB97M-V": 1.34, "PBE0-D3(BJ)": 1.59, "r²SCAN-D4": 1.65, "B2GP-PLYP-D3(BJ)": 1.53, "CCSD(T)": 1.29}, {"member": "e⁻ + ReMe → Re + CH3⁻ (X = Me)", "ωB97M-V": 1.99, "PBE0-D3(BJ)": 2.27, "r²SCAN-D4": 2.34, "B2GP-PLYP-D3(BJ)": 2.11, "CCSD(T)": 1.87}, {"member": "e⁻ + ReF → Re + F⁻ (X = F)", "note": "The methods disagree on the spin of ReF: the septet is lower in r²SCAN-D4, by up to 0.07 eV. The relaxed ReF is taken as the quintet in every method. The spin–orbit shift, which is only rough for a transition metal's ions, is 0.34 eV for this value.", "ωB97M-V": 1.15, "PBE0-D3(BJ)": 1.25, "r²SCAN-D4": 1.45, "B2GP-PLYP-D3(BJ)": 1.06, "CCSD(T)": 0.96}, {"member": "e⁻ + ReCl → Re + Cl⁻ (X = Cl)", "note": "The methods disagree on the spin of ReCl: in CCSD(T) the septet, at the anion's structure, is 0.11 eV below the relaxed quintet that is given, in electronic energy. The methods disagree on the spin of ReCl: the septet is lower in PBE0-D3(BJ) and r²SCAN-D4, by up to 0.31 eV. The relaxed ReCl is taken as the quintet in every method. The spin–orbit shift, which is only rough for a transition metal's ions, is 0.33 eV for this value.", "ωB97M-V": -0.21, "PBE0-D3(BJ)": -0.03, "r²SCAN-D4": 0.07, "B2GP-PLYP-D3(BJ)": -0.17, "CCSD(T)": -0.35}, {"member": "e⁻ + ReBr → Re + Br⁻ (X = Br)", "note": "The methods disagree on the spin of ReBr: the quintet is lower in ωB97M-V, by up to 0.07 eV. The relaxed ReBr is taken as the septet in every method.", "ωB97M-V": -0.91, "PBE0-D3(BJ)": -0.37, "r²SCAN-D4": -0.17, "B2GP-PLYP-D3(BJ)": -0.72, "CCSD(T)": -0.75}, {"member": "e⁻ + ReI → Re + I⁻ (X = I)", "note": "The quintet of ReI lies too close to its septet to be sure of its spin.", "ωB97M-V": -1.23, "PBE0-D3(BJ)": -0.66, "r²SCAN-D4": -0.47, "B2GP-PLYP-D3(BJ)": -0.95, "CCSD(T)": -1.05}, {"member": "e⁻ + Re(NH2) → Re + NH2⁻ (X = NH2, amido)", "ωB97M-V": 1.97, "PBE0-D3(BJ)": 2.2, "r²SCAN-D4": 2.32, "B2GP-PLYP-D3(BJ)": 2.01, "CCSD(T)": 1.77}, {"member": "e⁻ + Re(NMe2) → Re + NMe2⁻ (X = NMe2, dimethylamido)", "ωB97M-V": 1.71, "PBE0-D3(BJ)": 1.9, "r²SCAN-D4": 2.0, "B2GP-PLYP-D3(BJ)": 1.87, "CCSD(T)": 1.61}, {"member": "e⁻ + Re(OH) → Re + OH⁻ (X = OH, hydroxo)", "note": "The spin–orbit shift, which is only rough for a transition metal's ions, is 0.34 eV for this value.", "ωB97M-V": 1.83, "PBE0-D3(BJ)": 2.02, "r²SCAN-D4": 2.19, "B2GP-PLYP-D3(BJ)": 1.82, "CCSD(T)": 1.64}, {"member": "e⁻ + Re(OMe) → Re + OCH3⁻ (X = OMe, methoxo)", "ωB97M-V": 1.28, "PBE0-D3(BJ)": 1.42, "r²SCAN-D4": 1.59, "B2GP-PLYP-D3(BJ)": 1.38, "CCSD(T)": 1.18}], "agreement": {"margin": 0.05, "all methods": {"on_each_member's_sign": {"agree": 9, "disagree": 1}, "on_each_pair's_order": {"agree": 43, "disagree": 0, "too_close_to_tell": 2}}, "PBE0-D3(BJ) against ωB97M-V": {"on_each_member's_sign": {"agree": 9, "disagree": 0, "too_close_to_tell": 1}, "on_each_pair's_order": {"agree": 44, "disagree": 0, "too_close_to_tell": 1}, "mean_difference": 0.267, "mean_absolute_difference_as_percent_of_the_mean_size": 19.6, "mean_absolute_difference_in_changes_between_members_as_percent_of_their_mean_size": 12.7}, "r²SCAN-D4 against ωB97M-V": {"on_each_member's_sign": {"agree": 9, "disagree": 1}, "on_each_pair's_order": {"agree": 44, "disagree": 0, "too_close_to_tell": 1}, "mean_difference": 0.405, "mean_absolute_difference_as_percent_of_the_mean_size": 29.7, "mean_absolute_difference_in_changes_between_members_as_percent_of_their_mean_size": 13.0}, "B2GP-PLYP-D3(BJ) against ωB97M-V": {"on_each_member's_sign": {"agree": 10, "disagree": 0}, "on_each_pair's_order": {"agree": 43, "disagree": 0, "too_close_to_tell": 2}, "mean_difference": 0.102, "mean_absolute_difference_as_percent_of_the_mean_size": 9.0, "mean_absolute_difference_in_changes_between_members_as_percent_of_their_mean_size": 9.6}, "CCSD(T) against ωB97M-V": {"on_each_member's_sign": {"agree": 10, "disagree": 0}, "on_each_pair's_order": {"agree": 43, "disagree": 0, "too_close_to_tell": 2}, "mean_difference": -0.075, "mean_absolute_difference_as_percent_of_the_mean_size": 10.5, "mean_absolute_difference_in_changes_between_members_as_percent_of_their_mean_size": 11.0}}}, {"quantity": "the threshold at 0 K of dissociative ionisation, in eV", "methods_and_checks": ["A threshold is the least energy that an electron has to bring for the parts at rest, with no barrier or resonance calculated, and a negative one means that the step gives out energy. Single points in PySCF, in a triple-zeta basis with diffuse functions (quadruple zeta for CCSD(T)), on ωB97X-D3(BJ) structures, with a shared spin–orbit shift and, unless the value is vertical, zero-point energy. A member may never have been made. Each ion has the lowest form that any start reached. Other isomers weren't searched for, and may lie lower. The check that follows covers only the members that are marked as within it. On 16 measured thresholds of dissociative ionisation (of halomethanes, three hydrides and three carbonyls), ωB97M-V is off by a mean of 0.25 eV (2.1%), which passes the limit of 3% that was set beforehand, as do its trends."], "members": [{"member": "e⁻ + ReH → Re⁺ + H + 2 e⁻ (X = H)", "ωB97M-V": 10.06, "PBE0-D3(BJ)": 9.68, "r²SCAN-D4": 9.68, "B2GP-PLYP-D3(BJ)": 9.87, "CCSD(T)": 9.73}, {"member": "e⁻ + ReMe → Re⁺ + CH3 + 2 e⁻ (X = Me)", "note": "ωB97M-V is 0.38 eV from CCSD(T) for this value, so the main value is unsure.", "ωB97M-V": 10.01, "PBE0-D3(BJ)": 9.7, "r²SCAN-D4": 9.57, "B2GP-PLYP-D3(BJ)": 9.9, "CCSD(T)": 9.63}, {"member": "e⁻ + ReF → Re⁺ + F + 2 e⁻ (X = F)", "note": "The methods disagree on the spin of ReF: the septet is lower in r²SCAN-D4, by up to 0.07 eV. The relaxed ReF is taken as the quintet in every method. ωB97M-V is 0.42 eV from CCSD(T) for this value, so the main value is unsure. Its own record has more doubts.", "ωB97M-V": 12.45, "PBE0-D3(BJ)": 11.97, "r²SCAN-D4": 12.09, "B2GP-PLYP-D3(BJ)": 12.26, "CCSD(T)": 12.02}, {"member": "e⁻ + ReCl → Re⁺ + Cl + 2 e⁻ (X = Cl)", "note": "The methods disagree on the spin of ReCl: in CCSD(T) the septet, at the anion's structure, is 0.11 eV below the relaxed quintet that is given, in electronic energy. The methods disagree on the spin of ReCl: the septet is lower in PBE0-D3(BJ) and r²SCAN-D4, by up to 0.31 eV. The relaxed ReCl is taken as the quintet in every method. ωB97M-V is 0.45 eV from CCSD(T) for this value, so the main value is unsure. Its own record has more doubts.", "ωB97M-V": 11.34, "PBE0-D3(BJ)": 11.0, "r²SCAN-D4": 11.0, "B2GP-PLYP-D3(BJ)": 11.17, "CCSD(T)": 10.89}, {"member": "e⁻ + ReBr → Re⁺ + Br + 2 e⁻ (X = Br)", "note": "The methods disagree on the spin of ReBr: the quintet is lower in ωB97M-V, by up to 0.07 eV. The relaxed ReBr is taken as the septet in every method.", "ωB97M-V": 10.28, "PBE0-D3(BJ)": 10.39, "r²SCAN-D4": 10.52, "B2GP-PLYP-D3(BJ)": 10.35, "CCSD(T)": 10.22}, {"member": "e⁻ + ReI → Re⁺ + I + 2 e⁻ (X = I)", "note": "The spin–orbit shift, which is only rough for a transition metal's ions, is 0.23 eV for this value. The quintet of ReI lies too close to its septet to be sure of its spin.", "ωB97M-V": 9.66, "PBE0-D3(BJ)": 9.81, "r²SCAN-D4": 9.89, "B2GP-PLYP-D3(BJ)": 9.8, "CCSD(T)": 9.6}, {"member": "e⁻ + Re(NH2) → Re⁺ + NH2 + 2 e⁻ (X = NH2, amido)", "note": "ωB97M-V is 0.40 eV from CCSD(T) for this value, so the main value is unsure.", "ωB97M-V": 10.6, "PBE0-D3(BJ)": 10.25, "r²SCAN-D4": 10.2, "B2GP-PLYP-D3(BJ)": 10.49, "CCSD(T)": 10.21}, {"member": "e⁻ + Re(NMe2) → Re⁺ + NMe2 + 2 e⁻ (X = NMe2, dimethylamido)", "ωB97M-V": 10.14, "PBE0-D3(BJ)": 9.81, "r²SCAN-D4": 9.75, "B2GP-PLYP-D3(BJ)": 10.17, "CCSD(T)": 9.83}, {"member": "e⁻ + Re(OH) → Re⁺ + OH + 2 e⁻ (X = OH, hydroxo)", "note": "ωB97M-V is 0.37 eV from CCSD(T) for this value, so the main value is unsure. The spin–orbit shift, which is only rough for a transition metal's ions, is 0.37 eV for this value.", "ωB97M-V": 11.5, "PBE0-D3(BJ)": 11.1, "r²SCAN-D4": 11.15, "B2GP-PLYP-D3(BJ)": 11.39, "CCSD(T)": 11.13}, {"member": "e⁻ + Re(OMe) → Re⁺ + OCH3 + 2 e⁻ (X = OMe, methoxo)", "ωB97M-V": 10.71, "PBE0-D3(BJ)": 10.3, "r²SCAN-D4": 10.34, "B2GP-PLYP-D3(BJ)": 10.72, "CCSD(T)": 10.43}], "agreement": {"margin": 0.05, "all methods": {"on_each_member's_sign": {"agree": 10, "disagree": 0}, "on_each_pair's_order": {"agree": 38, "disagree": 5, "too_close_to_tell": 2}}, "PBE0-D3(BJ) against ωB97M-V": {"on_each_member's_sign": {"agree": 10, "disagree": 0}, "on_each_pair's_order": {"agree": 38, "disagree": 4, "too_close_to_tell": 3}, "mean_difference": -0.274, "mean_absolute_difference_as_percent_of_the_mean_size": 3.1, "mean_absolute_difference_in_changes_between_members_as_percent_of_their_mean_size": 22.6}, "r²SCAN-D4 against ωB97M-V": {"on_each_member's_sign": {"agree": 10, "disagree": 0}, "on_each_pair's_order": {"agree": 39, "disagree": 5, "too_close_to_tell": 1}, "mean_difference": -0.256, "mean_absolute_difference_as_percent_of_the_mean_size": 3.3, "mean_absolute_difference_in_changes_between_members_as_percent_of_their_mean_size": 24.7}, "B2GP-PLYP-D3(BJ) against ωB97M-V": {"on_each_member's_sign": {"agree": 10, "disagree": 0}, "on_each_pair's_order": {"agree": 44, "disagree": 0, "too_close_to_tell": 1}, "mean_difference": -0.063, "mean_absolute_difference_as_percent_of_the_mean_size": 1.1, "mean_absolute_difference_in_changes_between_members_as_percent_of_their_mean_size": 14.0}, "CCSD(T) against ωB97M-V": {"on_each_member's_sign": {"agree": 10, "disagree": 0}, "on_each_pair's_order": {"agree": 42, "disagree": 0, "too_close_to_tell": 3}, "mean_difference": -0.306, "mean_absolute_difference_as_percent_of_the_mean_size": 2.9, "mean_absolute_difference_in_changes_between_members_as_percent_of_their_mean_size": 15.7}}}]}